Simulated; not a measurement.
{"formula": "CoV2O6·2H2O", "space_group": "Pnma", "property": "effective masses", "method": {"name": "r²SCAN+U without spin–orbit coupling or phonons, as the bare bands' conductivity masses, averaged over each edge's carriers at 300 K", "program": "The DFT code and BoltzTraP2 26.3.1"}, "notes": ["A carrier's mass is the harmonic mean over directions.", "The distance to the next band is the least at one k-point, among the states within 0.1 eV of the edge.", "The moments are held in their order, which a real crystal may have lost at 300 K. Another order, even of nearly the same energy, can halve or double a heavy mass.", "Values are capped at 50 mₑ. A heavier mass is only rough, and the interpolation's noise can make it far too light.", "These masses can depend strongly on the U, and with the same U two codes differed by a quarter in one of our tests. Real carriers in such a crystal may hop as small polarons, which are left out.", "The remaining notes are on the crystal's structure and ground state.", "In our tests on oxides, the gap in r²SCAN with a U missed measured ones by 0.5 eV on average, and was about as often too wide as too narrow.", "r²SCAN+U can choose the wrong magnetic order, or give one to a crystal that really has none."], "caution": "Some of these results are doubtful; see the notes after them.", "values": {"electron_mass_mₑ": 8.5, "electron_masses_by_direction_mₑ": {"along a": 3.6, "along b": 19, "along c": 43}, "electron_density_of_states_mass_mₑ": 8.9, "effective_density_of_conduction_states_at_300_K_per_cm3": 6.7e+20, "conduction_bottom_at": "Γ", "distance_to_the_next_conduction_band_of_its_spin_eV": 0.0, "hole_mass_mₑ": "over 50", "hole_masses_by_direction_mₑ": {"along a": 31, "along b": "over 50", "along c": "over 50"}, "hole_density_of_states_mass_mₑ": 22, "effective_density_of_valence_states_at_300_K_per_cm3": 2.5e+21, "valence_top_at": "Γ", "distance_to_the_next_valence_band_of_its_spin_eV": 0.0}, "structure": {"cell": {"a": 5.59, "b": 10.695, "c": 11.789}, "sites": [["Co", "4c", 0.0174, 0.25, 0.0394], ["V", "8d", 0.1917, 0.5301, 0.1736], ["O", "4c", 0.1922, 0.25, 0.3739], ["O", "4c", 0.3456, 0.25, 0.9476], ["O", "8d", 0.0048, 0.0703, 0.7113], ["O", "8d", 0.1198, 0.6131, 0.0624], ["O", "8d", 0.1662, 0.1204, 0.1447], ["H", "4c", 0.0429, 0.25, 0.4157], ["H", "4c", 0.161, 0.25, 0.2933], ["H", "8d", 0.1138, 0.678, 0.4006]], "relaxed_in": "r²SCAN+U (U = 2.3 eV on Co and 1 eV on V)", "starting_structure": "a measured one from the Crystallography Open Database"}, "ground_state": {"method": "r²SCAN+U", "program": "dft", "energy_above_hull_meV_per_atom": 0, "magnetic_order": "antiferromagnetic", "kind_of_order_is_decided_in_this_method": false}, "notes_on_the_results": {"notes": ["Holes, whose edge lies at Γ: 31.3 mₑ along a, 74 along b and 190 along c, with a harmonic mean of 59. Their density-of-states mass, with all bands and valleys, is 21.6 mₑ. At the edge's own wavevector, the next band of its spin lies 0.01 eV lower. Among the states within 0.1 eV of the edge, that vertical distance falls to zero.", "The remaining notes are on the crystal's structure and ground state.", "The magnetic order is undecided, since the lowest states are too close to rank with confidence.", "The gap depends on the order: in r²SCAN+U and on the same k-points, another state, with a net moment of 1.5 μB per formula unit, has a gap that is 0.07 eV narrower."], "on_the_method": {"known_error": "We have no test on magnets or on bands as narrow as its electrons' and holes', whose masses depend strongly on the functional and the U, and whose real carriers often hop as small polarons."}}, "run_times": {"this_property": ["r²SCAN+U single point with band energies, 7 runs (60 atoms, 60 k-points, spin-polarised): from 80 s (bands at 14 k-points) to 5.4 min (bands at 160 k-points) on 16 vCPUs (AMD EPYC), summing to 27 min.", "BoltzTraP2, band interpolation and Boltzmann transport (60 atoms, 28 bands, 142 irreducible k-points): 6 s on 4 vCPUs (AMD EPYC).", "Together these used 7.1 vCPU-hours."]}}